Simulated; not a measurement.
{"material": "amorphous SiO₂/largely crystalline HfO₂ with an oxide layer of 75% Pr and 25% Sc", "family": "dipole layers between amorphous silica and largely crystalline hafnia", "design": {"dopant": "Pr", "codopant": "Sc", "share": 25}, "added_cations_1e14_per_cm2": {"Pr": 5.44, "Sc": 1.81}, "method": "Learned potentials made this structure. NEP89 quenched the two films, and PET-MAD relaxed them, and then, with every mass set to 25 u, melted the middle of the stack at 5000 K, held it at 3200 K for 4.5 ps, cooled it to 1400 K in 9 ps and then to 100 K, and relaxed it. r²SCAN in our DFT code at 500 eV (PAW, Γ point, dipole correction) then relaxed it for up to 12 steps, towards 0.12 eV/Å. Atoms tagged 0 stayed where the potentials put them, and those tagged 2 moved as one body. The undoped stacks' and crystalline oxides' values were calculated beforehand in our DFT code, with the same PAW files. A threshold shift is the vacuum step of a blank, which is the same stack with a layer of HfO₂, less this stack's. The learned potential is poor for open 4f shells, so it melted La in place of Pr, and only the DFT relaxation tells the two apart. There Pr is trivalent, with its 4f electrons held in the core, so their levels are left out of the gap.", "check_against_measurements": "This method missed its check: for six elements, differences between mean shifts were 0.32 V off, where 0.25 was allowed and predicting no change gives 0.44. That supports a large change's direction, and not its size. The other quantities are unchecked. No measured shift was compared for Pr. Measured with Sc alone, in other stacks: −0.05 V for a whole film of its oxide, with fixed charge taken out (Adachi et al., ECS Transactions 11(4), 157, 2007).", "limits": "There is no silicon channel, gate metal or fixed charge, and the layer was put at the interface by hand. The potentials have no explicit long-range electrostatics. PET-MAD's energies favour large dipoles more than r²SCAN's do, so it probably exaggerates differences between layers. The slab's free faces can set its gap. The melt's height is fixed by an assumed volume for each oxide, which the added thickness mostly repeats.", "note": "This is one small glass. Its step scatters from glass to glass by 0.6 to 1.2 V, depending on the layer, so only the mean of many is a prediction. A state's shares are as our DFT code divides it among the atoms, and another division would give other shares.", "caution": "Some of these results are doubtful; see the notes after them.", "zero_of_the_shifts": "The blank only adds HfO₂ to HfO₂, which should shift nothing, yet its vacuum step lies 0.26 ± 0.05 V from that of the stack with no layer, for an unknown cause. So the zero of these shifts is unsure by about that much, and those from the blank were mostly more negative than the measured ones.", "threshold_shift_of_all_cells_V": {"mean": -0.651, "standard_error": 0.072, "cells": 128, "mean_from_the_stack_with_no_layer": -0.387}, "r2SCAN": {"vacuum_step_hafnia_less_silica_eV": -0.402, "slab_gap_eV": 3.93, "highest_filled_state_shares": {"Si": 0.02, "O": 0.95, "Hf": 0.01, "Pr": 0.02, "Sc": 0.0}, "lowest_empty_state_shares": {"Si": 0.25, "O": 0.68, "Hf": 0.01, "Pr": 0.06, "Sc": 0.0}, "threshold_shift_V": -1.393, "largest_force_left_eV_per_angstrom": 0.08, "dopants": {"Pr": {"effective_coordination_number": 4.63, "oxygen_bond_angstrom": 2.38, "share_of_its_oxygens_on_Si": 0.56, "share_of_its_oxygens_on_Hf": 0.48}, "Sc": {"effective_coordination_number": 4.92, "oxygen_bond_angstrom": 2.08, "share_of_its_oxygens_on_Si": 0.44, "share_of_its_oxygens_on_Hf": 0.56}}, "Si_O_Si_bridges": 40, "oxygens_on_one_Si": 16, "O_O_bonds": 0}, "structure_from_the_learned_potentials": {"cell_angstrom": [10.5, 10.5, 29.0], "elements": "Si O O Si O O Si O O O O O O O O O O O Si Si O Si O O O O Si Si O O Si O O Si Si O Si O Si Si O O O O Si Si O O O O O O O Si Si O O O Si Si Si O O Si O O O Si O O O Si O O O O Hf O O O O Hf O O O O Hf O O O O O O Hf O Hf O O Hf O O O O Hf Hf Hf Hf Hf O Hf Hf Hf Hf O Hf Hf Hf O Hf O O O O Hf O Hf O O O O O O O O O O Hf O O Hf O Hf O O O O O O Pr O O Pr O Pr O O Pr Sc Pr Sc Pr O O O", "tags": "00100110100011011001000010011011101100100111100001101101110010010111010111121121111211222212122221221222112121112122112211122111221212221122211211111111111111111111", "positions_angstrom": [[9.808, 4.388, 5.923], [6.827, 3.411, 7.717], [8.656, 9.043, 11.807], [0.954, 9.727, 6.371], [6.502, 7.398, 5.375], [4.736, 6.959, 9.947], [2.999, 4.502, 9.125], [2.878, 5.903, 8.279], [8.486, 7.8, 9.666], [0.759, 0.532, 5.385], [5.803, 4.938, 5.927], [9.678, 7.114, 7.379], [4.638, 6.166, 12.538], [4.682, 0.089, 11.423], [9.866, 4.404, 7.538], [2.653, 8.15, 8.913], [5.719, 3.166, 12.834], [4.779, 7.23, 7.212], [6.358, 0.833, 6.359], [7.086, 2.347, 12.886], [8.28, 4.0, 5.529], [10.03, 7.358, 5.816], [0.396, 3.266, 5.431], [7.738, 0.859, 7.258], [6.724, 4.33, 10.065], [0.888, 8.255, 5.69], [6.811, 3.658, 6.121], [9.287, 9.117, 10.363], [0.389, 8.755, 10.21], [4.859, 0.7, 7.075], [0.082, 4.768, 8.972], [2.367, 7.215, 11.264], [4.328, 0.673, 13.989], [3.263, 0.778, 7.509], [5.86, 3.361, 9.047], [3.314, 4.888, 10.685], [3.914, 7.117, 8.555], [10.159, 9.804, 7.393], [5.361, 10.471, 12.945], [6.037, 6.415, 6.57], [4.265, 3.652, 8.536], [8.125, 2.676, 11.61], [5.579, 1.969, 9.837], [1.481, 3.848, 9.075], [3.811, 6.387, 11.227], [0.844, 1.93, 6.236], [7.196, 6.24, 7.729], [6.655, 10.052, 5.378], [10.175, 5.834, 5.249], [3.16, 2.242, 11.259], [0.574, 6.251, 9.461], [2.39, 1.992, 6.799], [8.015, 2.709, 14.177], [4.185, 1.297, 10.45], [7.415, 8.677, 5.772], [6.794, 0.754, 12.934], [9.495, 4.182, 10.039], [3.286, 0.82, 9.132], [9.21, 0.554, 7.904], [8.287, 7.394, 8.147], [8.102, 4.194, 10.975], [6.299, 2.237, 5.514], [8.869, 8.301, 5.128], [1.465, 7.587, 9.922], [10.222, 1.77, 7.435], [8.262, 5.237, 12.185], [2.351, 1.748, 14.902], [5.04, 4.613, 16.519], [7.6, 8.695, 7.414], [9.097, 0.082, 9.502], [2.43, 9.941, 7.039], [9.192, 6.944, 15.775], [5.644, 3.03, 16.487], [8.747, 6.573, 17.329], [8.261, 4.317, 18.506], [6.269, 9.068, 23.861], [8.121, 6.441, 19.344], [10.037, 3.021, 15.883], [2.771, 9.071, 23.863], [2.739, 5.672, 20.102], [4.259, 8.032, 18.574], [10.444, 9.323, 17.32], [0.629, 3.019, 18.172], [4.516, 6.666, 21.859], [9.832, 0.069, 20.215], [4.479, 0.649, 18.112], [4.514, 2.668, 23.435], [9.767, 6.629, 23.82], [1.018, 9.39, 22.05], [2.768, 3.816, 23.872], [0.675, 3.535, 12.893], [6.265, 1.375, 23.806], [5.959, 2.967, 19.974], [2.768, 0.005, 22.329], [1.01, 1.42, 21.85], [6.27, 0.006, 22.333], [4.514, 1.415, 21.849], [0.995, 5.563, 18.122], [9.769, 0.01, 22.336], [9.769, 9.073, 23.868], [9.779, 5.594, 20.246], [4.519, 9.388, 22.044], [8.018, 1.419, 21.854], [4.519, 7.922, 23.439], [0.78, 1.606, 19.822], [7.974, 2.899, 19.919], [1.015, 2.668, 23.44], [2.425, 4.061, 18.491], [6.262, 3.816, 23.862], [0.762, 6.856, 19.704], [8.015, 9.886, 19.48], [1.095, 1.835, 16.447], [8.02, 7.922, 23.44], [6.349, 5.666, 20.162], [6.266, 5.256, 22.339], [2.766, 5.257, 22.345], [4.589, 6.375, 19.578], [3.097, 9.999, 16.357], [1.018, 7.924, 23.445], [9.766, 1.377, 23.81], [8.489, 9.701, 17.459], [2.829, 0.094, 20.189], [8.008, 1.366, 18.688], [9.768, 5.259, 22.346], [8.021, 6.668, 21.858], [3.04, 9.655, 18.378], [9.562, 8.02, 19.45], [4.275, 4.906, 18.071], [8.018, 4.142, 22.053], [8.022, 9.391, 22.047], [2.94, 2.628, 17.149], [2.768, 6.629, 23.816], [6.973, 8.098, 18.992], [2.764, 1.374, 23.801], [1.017, 4.143, 22.058], [6.271, 6.626, 23.81], [4.25, 1.23, 16.081], [6.231, 0.1, 20.251], [4.513, 4.139, 22.048], [8.016, 2.67, 23.44], [9.765, 3.819, 23.872], [4.621, 1.6, 19.842], [2.726, 2.708, 19.907], [1.014, 6.67, 21.862], [1.447, 8.35, 18.454], [10.461, 7.954, 15.866], [9.688, 5.486, 15.274], [7.948, 7.566, 14.941], [1.953, 10.033, 14.068], [6.043, 0.175, 16.05], [9.878, 2.809, 20.415], [0.716, 2.033, 11.221], [0.2, 0.128, 15.767], [7.147, 7.432, 12.652], [5.59, 8.924, 13.302], [0.89, 0.329, 12.437], [3.598, 3.75, 13.274], [9.872, 4.567, 17.312], [6.318, 8.26, 16.658], [9.632, 3.937, 13.985], [7.709, 1.606, 16.35], [3.945, 4.611, 15.335], [5.968, 5.946, 16.536], [1.135, 0.439, 18.092]]}, "structure_after_r2SCAN": {"cell_angstrom": [10.5, 10.5, 29.0], "elements": "Si O O Si O O Si O O O O O O O O O O O Si Si O Si O O O O Si Si O O Si O O Si Si O Si O Si Si O O O O Si Si O O O O O O O Si Si O O O Si Si Si O O Si O O O Si O O O Si O O O O Hf O O O O Hf O O O O Hf O O O O O O Hf O Hf O O Hf O O O O Hf Hf Hf Hf Hf O Hf Hf Hf Hf O Hf Hf Hf O Hf O O O O Hf O Hf O O O O O O O O O O Hf O O Hf O Hf O O O O O O Pr O O Pr O Pr O O Pr Sc Pr Sc Pr O O O", "tags": "00100110100011011001000010011011101100100111100001101101110010010111010111121121111211222212122221221222112121112122112211122111221212221122211211111111111111111111", "positions_angstrom": [[9.808, 4.388, 5.923], [6.827, 3.411, 7.717], [8.684, 9.061, 11.79], [0.954, 9.727, 6.371], [6.502, 7.398, 5.375], [4.747, 6.964, 9.931], [3.005, 4.504, 9.118], [2.878, 5.903, 8.279], [8.481, 7.811, 9.665], [0.759, 0.532, 5.385], [5.803, 4.938, 5.927], [9.678, 7.114, 7.379], [4.643, 6.186, 12.508], [4.699, 0.014, 11.273], [9.866, 4.404, 7.538], [2.663, 8.158, 8.887], [5.682, 3.142, 12.681], [4.779, 7.23, 7.212], [6.358, 0.833, 6.359], [7.056, 2.347, 12.706], [8.28, 4.0, 5.529], [10.03, 7.358, 5.816], [0.396, 3.266, 5.431], [7.738, 0.859, 7.258], [6.698, 4.389, 10.017], [0.888, 8.255, 5.69], [6.811, 3.658, 6.121], [9.312, 9.141, 10.354], [0.385, 8.741, 10.142], [4.859, 0.7, 7.075], [0.1, 4.782, 8.951], [2.377, 7.242, 11.239], [4.295, 0.596, 13.768], [3.263, 0.778, 7.509], [5.854, 3.368, 9.037], [3.302, 4.913, 10.672], [3.914, 7.117, 8.555], [10.159, 9.804, 7.393], [5.391, 10.413, 12.792], [6.037, 6.415, 6.57], [4.265, 3.652, 8.536], [8.07, 2.64, 11.4], [5.587, 1.962, 9.793], [1.491, 3.847, 9.036], [3.817, 6.417, 11.21], [0.844, 1.93, 6.236], [7.196, 6.24, 7.729], [6.655, 10.052, 5.378], [10.175, 5.834, 5.249], [3.167, 2.246, 11.179], [0.59, 6.252, 9.446], [2.39, 1.992, 6.799], [8.051, 2.77, 13.924], [4.194, 1.285, 10.402], [7.415, 8.677, 5.772], [6.792, 0.749, 12.766], [9.501, 4.177, 9.98], [3.267, 0.817, 9.111], [9.21, 0.554, 7.904], [8.287, 7.394, 8.147], [8.097, 4.179, 10.873], [6.299, 2.237, 5.514], [8.869, 8.301, 5.128], [1.479, 7.597, 9.895], [10.222, 1.77, 7.435], [8.301, 5.193, 12.102], [2.426, 1.973, 14.536], [5.211, 4.728, 16.198], [7.6, 8.695, 7.414], [9.111, 0.103, 9.496], [2.43, 9.941, 7.039], [9.427, 7.116, 15.433], [5.804, 3.142, 16.159], [8.928, 6.752, 16.96], [8.413, 4.538, 18.189], [6.436, 9.283, 23.474], [8.29, 6.625, 18.978], [10.09, 3.162, 15.584], [2.938, 9.286, 23.476], [2.9, 5.895, 19.714], [4.453, 8.2, 18.141], [10.574, 9.472, 17.071], [0.782, 3.218, 17.809], [4.683, 6.88, 21.472], [9.974, 0.272, 19.84], [4.665, 0.788, 17.773], [4.681, 2.882, 23.048], [9.935, 6.844, 23.433], [1.185, 9.605, 21.663], [2.935, 4.031, 23.486], [0.701, 3.619, 12.658], [6.432, 1.589, 23.419], [6.112, 3.158, 19.614], [2.935, 0.22, 21.943], [1.177, 1.634, 21.463], [6.437, 0.22, 21.946], [4.681, 1.63, 21.462], [1.16, 5.743, 17.733], [9.936, 0.224, 21.949], [9.936, 9.288, 23.481], [9.951, 5.822, 19.871], [4.686, 9.603, 21.657], [8.185, 1.633, 21.467], [4.687, 8.136, 23.053], [0.927, 1.823, 19.452], [8.123, 3.086, 19.562], [1.182, 2.882, 23.053], [2.598, 4.251, 18.09], [6.43, 4.031, 23.476], [0.964, 7.016, 19.317], [8.15, 10.085, 19.121], [1.201, 2.003, 16.113], [8.188, 8.136, 23.054], [6.517, 5.859, 19.791], [6.433, 5.471, 21.952], [2.934, 5.472, 21.958], [4.767, 6.563, 19.193], [3.109, 10.231, 16.078], [1.186, 8.138, 23.058], [9.933, 1.592, 23.424], [8.593, 9.869, 17.083], [2.988, 0.306, 19.818], [8.185, 1.565, 18.32], [9.935, 5.474, 21.959], [8.188, 6.882, 21.471], [3.215, 9.82, 18.043], [9.763, 8.235, 18.975], [4.484, 5.036, 17.761], [8.186, 4.356, 21.666], [8.189, 9.605, 21.661], [3.078, 2.727, 16.841], [2.935, 6.843, 23.429], [7.132, 8.279, 18.649], [2.931, 1.589, 23.414], [1.184, 4.358, 21.671], [6.438, 6.84, 23.424], [4.4, 1.358, 15.778], [6.396, 0.307, 19.873], [4.68, 4.353, 21.661], [8.183, 2.885, 23.053], [9.932, 4.033, 23.485], [4.746, 1.83, 19.461], [2.88, 2.945, 19.549], [1.181, 6.885, 21.475], [1.645, 8.522, 18.119], [10.663, 8.17, 15.541], [9.933, 5.67, 14.918], [8.154, 7.71, 14.626], [1.95, 10.152, 13.871], [6.135, 0.241, 15.703], [10.034, 3.027, 20.05], [0.745, 2.083, 11.032], [0.244, 0.328, 15.47], [7.226, 7.408, 12.515], [5.66, 8.887, 13.178], [0.847, 0.281, 12.126], [3.54, 3.804, 13.118], [10.012, 4.728, 16.975], [6.531, 8.408, 16.326], [9.65, 4.069, 13.713], [7.888, 1.625, 16.003], [3.992, 4.724, 15.144], [6.148, 6.049, 16.154], [1.232, 0.609, 17.762]]}, "notes_on_the_results": {"known_limit": "Where our DFT code holds a lanthanide's 4f shell in the core, it uses pslibrary's PAW files with an added f projector. That projector was set by agreement with VASP, so a repeat in VASP isn't wholly independent. "}, "run_times": ["melt and quench of 2 cells with the learned potential PET-MAD, 64 runs (164 atoms): 2,229 to 6,141 s each on 4 vCPUs (AMD EPYC, Intel Xeon).", "r²SCAN relaxation in our DFT code, 128 runs (164 atoms): 141 to 1,591 s each on 16 vCPUs (AMD EPYC, Intel Xeon).", "HSE06 single point in our DFT code, 4 runs (164 atoms): 401 to 1,098 s each on 16 vCPUs (AMD EPYC, Intel Xeon)."]}